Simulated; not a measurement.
{"formula": "TaNbP", "space_group": "Pnma", "property": "optical response and colour of a metal", "method": {"name": "r²SCAN", "program": "dft", "known_error": "In our tests on 21 metals, its reflectance near 633 nm missed the measured one by 4 percentage points in the median, but by 19 to 28 in copper, TiN and AuAl₂, and in an earlier test by 38 in VN."}, "notes": ["The spectrum is that of independent particles, without local fields or spin–orbit coupling. The free electrons' damping isn't calculated, but taken as 0.1 eV. The transitions between bands are smeared by 0.1 eV, and their lifetimes, which would smooth peaks and dips, are left out.", "A reflectance is a flat surface's at normal incidence, and the colour is that of its mirror reflection in daylight. They and ε are means over polarisations. The film is free-standing and has that mean ε, and the sunlight is AM1.5G. The sphere is far smaller than the wavelength, and a value for a range is a mean over photon energy.", "The lowest plasmon is taken as the first energy at which ε₁ rises through zero with an ε₂ under 2, or under 5 if that zero is sharp. The strongest peak of energy loss can lie far higher. Over 8 eV ε₁ often grazes zero, so the plasmon can be many eV wide, and another zero could have counted. Its energy hasn't been tested against measurement."], "structure": {"cell": {"a": 6.667, "b": 3.443, "c": 8.25}, "sites": [["Ta", "4c", 0.1505, 0.25, 0.0573], ["Nb", "4c", 0.0228, 0.25, 0.6712], ["P", "4c", 0.2695, 0.25, 0.349]], "relaxed_in": "r²SCAN", "starting_structure": "a guess, made by putting other elements into another crystal's structure, and relaxing or resizing it with learned potentials"}, "values": {"unscreened_plasma_energy_of_free_electrons_eV": 4.22, "least_unscreened_plasma_energy_over_polarisations_eV": 3.81, "polarisation_of_plasmon_and_onset": "along a", "lowest_plasmon_eV": 21.67, "interband_onset_eV": null, "reflectance_percent": {"450 nm": 52, "550 nm": 55, "633 nm": 56, "650 nm": 56}, "permittivity_at_633_nm": {"ε1": -0.41, "ε2": 23}, "interband_ε2": {"0.5 eV": 105, "0.75 eV": 64, "1 eV": 53, "1.25 eV": 35, "1.5 eV": 25, "2 eV": 22, "3 eV": 16, "5 eV": 11}, "plasmonic_quality_−ε1/ε2_at_633_nm": 0.02, "colour_CIELAB": {"L*": 79, "a*": 0, "b*": 3, "C*": 3}, "sunlight_absorbed_by_an_opaque_piece_percent": 38, "daylight_through_a_10_nm_film_percent": 20, "width_of_hyperbolic_range_eV": 0.0, "absorption_of_a_small_sphere_in_water_um2_per_um3": {"400 to 700 nm": 13, "700 to 1350 nm": 4.5}, "mean_interband_ε2_from_800_to_2500_nm": 52}, "ground_state": {"method": "r²SCAN", "program": "dft", "energy_above_hull_meV_per_atom": 57, "magnetic_order": "none"}, "notes_on_the_results": {"notes": ["The free electrons' plasma energy is 4.22 eV (4.8 along a, 3.9 along b and 3.8 along c). The plasmon is given for light polarised along a, where the crystal conducts best. That polarisation's ε₁ first rises through zero at 2.03 eV, but with an ε₂ of 21 that is too damped to count as a plasmon. The lowest zero that is sharp, or has little loss, is the plasmon at 21.67 eV.", "For light polarised along a, the ε₂ of the transitions between bands is already over 1 at 0.3 eV, the lowest energy that is looked at, so no onset is given. A clear window, in which it stays under 1 just above the plasmon, is looked for only where the plasmon lies under 5 eV.", "At 633 nm, by axis, ε is −0.81 + 21i along a, 0.97 + 26i along b and −1.4 + 21i along c. Depending on the polarisation, it reflects 55% along a, 57% along b and 56% along c, a contrast of 2 points.", "The absorption of a small sphere of it in water has no strong, clear peak between 0.5 and 5 eV, but rises to 44 μm² per μm³ by 5 eV. The sphere's plasmon needs ε₁ near −3.5 and a small ε₂.", "From 4.76 eV to 7.26 eV, ε₁ is negative for one polarisation and positive for another, and that is the widest of several such stretches. But to count as hyperbolic it has to be larger in size than ε₂ in both, and no such range is 0.05 eV wide. Within that stretch it comes nearest at 6.62 eV, where ε is −1.9 + 9.0i along a, −0.28 + 7.8i along b and 2.0 + 9.5i along c."]}, "run_times": {"this_property": ["r²SCAN single point with independent-particle optics (12 atoms, 320 k-points, 160-point k-mesh for the optics, 164 bands, k·p interpolation between the k-points): 2.9 min on 4 vCPUs (AMD EPYC)."]}}